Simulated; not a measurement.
{"material": "amorphous SiO₂/largely crystalline HfO₂ with an oxide layer of 75% Nd and 25% Mo", "family": "dipole layers between amorphous silica and largely crystalline hafnia", "design": {"dopant": "Nd", "codopant": "Mo", "share": 25}, "added_cations_1e14_per_cm2": {"Mo": 1.81, "Nd": 5.44}, "method": "Learned potentials made this structure. NEP89 quenched the two films, and PET-MAD relaxed them, and then, with every mass set to 25 u, melted the middle of the stack at 5000 K, held it at 3200 K for 4.5 ps, cooled it to 1400 K in 9 ps and then to 100 K, and relaxed it. r²SCAN in our DFT code at 500 eV (PAW, Γ point, dipole correction) then relaxed it for up to 12 steps, towards 0.12 eV/Å. Atoms tagged 0 stayed where the potentials put them, and those tagged 2 moved as one body. The undoped stacks' and crystalline oxides' values were calculated beforehand in our DFT code, with the same PAW files. A threshold shift is the vacuum step of a blank, which is the same stack with a layer of HfO₂, less this stack's. The learned potential is poor for open 4f shells, so it melted La in place of Nd, and only the DFT relaxation tells the two apart. There Nd is trivalent, with its 4f electrons held in the core, so their levels are left out of the gap.", "check_against_measurements": "This method missed its check: for six elements, differences between mean shifts were 0.32 V off, where 0.25 was allowed and predicting no change gives 0.44. That supports a large change's direction, and not its size. The other quantities are unchecked. No measured shift was compared for Mo. No measured shift was compared for Nd.", "limits": "There is no silicon channel, gate metal or fixed charge, and the layer was put at the interface by hand. The potentials have no explicit long-range electrostatics. PET-MAD's energies favour large dipoles more than r²SCAN's do, so it probably exaggerates differences between layers. The slab's free faces can set its gap. The melt's height is fixed by an assumed volume for each oxide, which the added thickness mostly repeats.", "note": "This is one small glass. Its step scatters from glass to glass by 0.6 to 1.2 V, depending on the layer, so only the mean of many is a prediction. A state's shares are as our DFT code divides it among the atoms, and another division would give other shares.", "caution": "Some of these results are doubtful; see the notes after them.", "zero_of_the_shifts": "The blank only adds HfO₂ to HfO₂, which should shift nothing, yet its vacuum step lies 0.26 ± 0.05 V from that of the stack with no layer, for an unknown cause. So the zero of these shifts is unsure by about that much, and those from the blank were mostly more negative than the measured ones.", "threshold_shift_of_all_cells_V": {"mean": -0.444, "standard_error": 0.076, "cells": 126, "mean_from_the_stack_with_no_layer": -0.181}, "r2SCAN": {"vacuum_step_hafnia_less_silica_eV": -1.947, "slab_gap_eV": 1.921, "highest_filled_state_shares": {"O": 0.94, "Si": 0.01, "Hf": 0.0, "Mo": 0.01, "Nd": 0.04}, "lowest_empty_state_shares": {"O": 0.38, "Si": 0.0, "Hf": 0.03, "Mo": 0.58, "Nd": 0.01}, "threshold_shift_V": 0.363, "largest_force_left_eV_per_angstrom": 0.523, "dopants": {"Mo": {"effective_coordination_number": 4.87, "oxygen_bond_angstrom": 1.869, "share_of_its_oxygens_on_Si": 0.18, "share_of_its_oxygens_on_Hf": 0.64}, "Nd": {"effective_coordination_number": 5.21, "oxygen_bond_angstrom": 2.377, "share_of_its_oxygens_on_Si": 0.46, "share_of_its_oxygens_on_Hf": 0.5}}, "Si_O_Si_bridges": 41, "oxygens_on_one_Si": 14, "O_O_bonds": 0}, "structure_from_the_learned_potentials": {"cell_angstrom": [10.5, 10.5, 30.0], "elements": "O O Si O O O O Si O O O Si O O O Si O Si Si O O O O O O O Si O Si Si O O O Si O O Si O Si O Si O O O O Si O O Si O Si O O O O Si O O Si O O Si Si O O Si Si O Si Si O O O Hf O Hf O Hf Hf Hf Hf Hf O O O O O Hf O O O O O O O Hf O Hf O Hf O Hf O O Hf O Hf O Hf O O O Hf O O O O Hf O O O O O Hf O Hf Hf O O O Hf O Hf O O O O Hf O Hf O O O O O Mo O O O Nd O Nd O Nd O Nd O O Nd Nd Mo O O O O O O", "tags": "01110110011110011111010011011001010100000110011000001100011110110000110111122212122222121112121122212221112212111122212212121121121111112222212111111111111111111111111", "positions_angstrom": [[8.967, 6.445, 8.387], [9.371, 2.505, 14.714], [2.133, 2.714, 11.879], [5.115, 6.77, 9.904], [9.405, 0.626, 8.273], [7.045, 4.93, 11.579], [9.32, 5.04, 10.553], [9.169, 3.607, 6.518], [5.308, 5.463, 5.559], [3.933, 8.1, 14.671], [5.219, 0.085, 15.14], [1.857, 0.276, 17.358], [2.641, 6.98, 10.907], [7.286, 8.563, 8.15], [1.901, 3.538, 7.8], [10.105, 0.919, 12.333], [7.857, 10.37, 10.262], [2.044, 4.371, 9.183], [9.366, 10.324, 9.665], [2.806, 9.545, 9.95], [4.008, 9.13, 7.64], [3.62, 4.742, 9.333], [6.119, 5.39, 7.992], [0.86, 5.498, 9.06], [1.825, 9.061, 12.459], [5.82, 0.755, 11.587], [3.455, 10.267, 8.635], [5.928, 3.476, 13.367], [2.76, 8.596, 11.266], [6.698, 5.622, 6.44], [3.082, 10.198, 5.478], [10.374, 0.315, 10.82], [2.336, 0.606, 7.811], [7.348, 0.21, 11.775], [7.866, 4.524, 6.093], [3.742, 5.453, 15.17], [9.377, 0.523, 6.646], [7.292, 7.122, 6.084], [1.704, 3.716, 6.197], [3.676, 7.601, 5.344], [1.979, 0.696, 6.216], [10.326, 10.412, 13.567], [4.344, 8.326, 11.867], [3.804, 6.419, 7.524], [4.608, 0.813, 9.158], [3.25, 6.964, 15.582], [5.219, 3.132, 10.765], [8.884, 2.026, 6.194], [8.414, 7.812, 9.061], [9.402, 3.874, 8.103], [4.685, 5.792, 8.715], [0.396, 0.261, 6.068], [1.78, 3.485, 10.51], [4.61, 5.472, 12.117], [2.661, 4.949, 5.634], [9.754, 5.168, 9.008], [0.123, 4.007, 5.836], [8.859, 6.313, 12.85], [5.638, 4.186, 11.978], [4.472, 3.022, 15.912], [7.884, 7.307, 10.529], [7.172, 8.71, 6.516], [8.274, 5.978, 11.384], [3.29, 1.557, 11.536], [8.358, 9.813, 6.148], [4.127, 9.036, 6.023], [3.829, 6.07, 5.941], [2.122, 2.226, 5.64], [4.245, 6.781, 11.273], [4.741, 1.56, 10.69], [5.762, 9.239, 5.851], [9.689, 8.778, 9.287], [0.104, 1.453, 20.391], [7.029, 8.399, 19.38], [9.014, 9.231, 19.112], [3.838, 9.375, 23.121], [0.337, 5.494, 24.601], [2.085, 1.539, 24.225], [0.62, 5.879, 16.952], [7.334, 4.131, 23.131], [5.839, 5.524, 20.39], [2.087, 6.791, 24.229], [9.076, 5.542, 22.65], [7.338, 7.939, 24.656], [9.074, 0.291, 22.638], [0.336, 7.937, 24.652], [3.691, 9.816, 20.776], [0.336, 4.128, 23.127], [7.252, 9.654, 21.015], [1.314, 10.055, 16.029], [6.937, 6.172, 15.4], [5.589, 8.261, 22.841], [9.348, 6.085, 18.326], [2.085, 5.54, 22.646], [9.331, 3.564, 18.998], [0.295, 8.172, 19.372], [7.334, 2.686, 24.654], [7.336, 9.377, 23.122], [9.083, 3.015, 22.838], [9.082, 5.257, 20.281], [9.085, 8.261, 22.837], [0.335, 9.376, 23.123], [7.33, 0.244, 24.596], [0.457, 4.203, 20.968], [3.801, 8.538, 18.793], [1.613, 4.173, 15.938], [9.082, 1.541, 24.224], [5.584, 3.015, 22.84], [1.94, 0.384, 20.599], [5.587, 5.543, 22.648], [2.577, 2.084, 19.907], [7.88, 4.068, 16.609], [0.794, 2.94, 19.192], [5.482, 2.397, 18.541], [3.838, 0.241, 24.594], [2.088, 3.012, 22.835], [0.336, 2.684, 24.647], [9.01, 0.23, 20.542], [5.583, 0.292, 22.636], [3.836, 7.936, 24.652], [7.334, 4.223, 20.997], [2.086, 8.262, 22.837], [7.58, 6.764, 20.464], [5.588, 6.79, 24.234], [1.768, 9.819, 18.764], [5.223, 1.332, 16.684], [5.584, 1.537, 24.224], [0.348, 9.519, 21.016], [3.91, 4.808, 20.818], [0.328, 0.244, 24.594], [7.42, 2.944, 18.303], [2.393, 7.471, 19.855], [2.033, 5.628, 20.505], [7.165, 7.5, 17.564], [5.183, 7.334, 19.685], [7.73, 1.494, 19.759], [7.333, 5.494, 24.612], [9.085, 6.792, 24.233], [3.833, 2.684, 24.654], [3.836, 4.128, 23.128], [2.083, 0.289, 22.642], [0.095, 6.647, 20.601], [3.836, 5.494, 24.603], [3.612, 7.449, 17.141], [6.757, 5.007, 18.556], [2.995, 3.626, 14.971], [2.713, 3.714, 13.065], [3.473, 0.421, 17.343], [2.454, 1.926, 14.877], [9.483, 0.671, 15.778], [9.446, 6.033, 15.819], [5.421, 1.005, 20.345], [8.484, 1.342, 12.284], [2.939, 10.188, 14.214], [1.5, 4.852, 18.643], [10.171, 8.0, 14.024], [5.559, 9.708, 18.689], [1.607, 6.862, 15.356], [6.423, 8.62, 14.639], [8.071, 4.066, 14.1], [7.828, 5.908, 16.914], [7.343, 9.471, 12.774], [0.798, 7.676, 17.591], [0.754, 2.078, 12.43], [7.256, 1.493, 16.857], [0.887, 1.569, 17.633], [8.651, 8.962, 15.28]]}, "structure_after_r2SCAN": {"cell_angstrom": [10.5, 10.5, 30.0], "elements": "O O Si O O O O Si O O O Si O O O Si O Si Si O O O O O O O Si O Si Si O O O Si O O Si O Si O Si O O O O Si O O Si O Si O O O O Si O O Si O O Si Si O O Si Si O Si Si O O O Hf O Hf O Hf Hf Hf Hf Hf O O O O O Hf O O O O O O O Hf O Hf O Hf O Hf O O Hf O Hf O Hf O O O Hf O O O O Hf O O O O O Hf O Hf Hf O O O Hf O Hf O O O O Hf O Hf O O O O O Mo O O O Nd O Nd O Nd O Nd O O Nd Nd Mo O O O O O O", "tags": "01110110011110011111010011011001010100000110011000001100011110110000110111122212122222121112121122212221112212111122212212121121121111112222212111111111111111111111111", "positions_angstrom": [[8.967, 6.445, 8.387], [9.291, 2.292, 14.718], [2.09, 2.639, 11.798], [5.088, 6.797, 9.896], [9.405, 0.626, 8.273], [7.034, 4.894, 11.673], [9.275, 4.999, 10.538], [9.169, 3.607, 6.518], [5.308, 5.463, 5.559], [4.141, 7.609, 14.518], [5.368, -0.47, 14.989], [1.65, -0.279, 16.947], [2.596, 6.952, 10.842], [7.286, 8.563, 8.15], [1.901, 3.538, 7.8], [10.024, 0.957, 12.305], [7.804, 10.418, 10.228], [2.031, 4.363, 9.181], [9.321, 10.348, 9.664], [2.734, 9.526, 9.906], [4.008, 9.13, 7.64], [3.605, 4.757, 9.343], [6.119, 5.39, 7.992], [0.86, 5.498, 9.06], [1.709, 8.949, 12.422], [5.768, 0.8, 11.582], [3.455, 10.267, 8.635], [5.772, 3.415, 13.353], [2.644, 8.566, 11.194], [6.698, 5.622, 6.44], [3.082, 10.198, 5.478], [10.324, 0.38, 10.794], [2.336, 0.606, 7.811], [7.292, 0.255, 11.741], [7.866, 4.524, 6.093], [3.985, 4.98, 15.025], [9.377, 0.523, 6.646], [7.292, 7.122, 6.084], [1.704, 3.716, 6.197], [3.676, 7.601, 5.344], [1.979, 0.696, 6.216], [10.108, 10.318, 13.43], [4.22, 8.357, 11.851], [3.804, 6.419, 7.524], [4.608, 0.813, 9.158], [3.369, 6.453, 15.293], [5.178, 3.16, 10.736], [8.884, 2.026, 6.194], [8.414, 7.812, 9.061], [9.402, 3.874, 8.103], [4.685, 5.792, 8.715], [0.396, 0.261, 6.068], [1.693, 3.45, 10.459], [4.61, 5.526, 12.11], [2.661, 4.949, 5.634], [9.754, 5.168, 9.008], [0.123, 4.007, 5.836], [8.886, 6.359, 12.815], [5.569, 4.183, 11.977], [4.684, 2.447, 15.742], [7.834, 7.257, 10.502], [7.172, 8.71, 6.516], [8.259, 5.953, 11.386], [3.213, 1.502, 11.358], [8.358, 9.813, 6.148], [4.127, 9.036, 6.023], [3.829, 6.07, 5.941], [2.122, 2.226, 5.64], [4.192, 6.801, 11.245], [4.703, 1.584, 10.655], [5.762, 9.239, 5.851], [9.663, 8.787, 9.349], [-0.25, 0.804, 19.942], [6.72, 7.712, 19.036], [8.633, 8.662, 18.745], [3.478, 8.713, 22.788], [-0.024, 4.832, 24.268], [1.725, 0.877, 23.891], [0.812, 5.237, 16.417], [6.973, 3.469, 22.798], [5.459, 4.925, 20.138], [1.726, 6.129, 23.896], [8.716, 4.879, 22.316], [6.978, 7.277, 24.322], [8.714, -0.371, 22.304], [-0.024, 7.275, 24.318], [3.344, 9.175, 20.474], [-0.025, 3.466, 22.793], [6.886, 9.029, 20.669], [1.16, 9.49, 15.591], [7.159, 5.827, 15.032], [5.228, 7.599, 22.507], [8.776, 5.95, 18.32], [1.724, 4.878, 22.312], [9.032, 3.138, 18.676], [-0.172, 7.428, 18.948], [6.973, 2.024, 24.32], [6.975, 8.715, 22.788], [8.722, 2.353, 22.504], [8.681, 4.744, 20.057], [8.725, 7.599, 22.504], [-0.026, 8.714, 22.789], [6.97, -0.418, 24.262], [0.145, 3.554, 20.641], [3.464, 7.895, 18.567], [1.928, 3.533, 15.697], [8.721, 0.878, 23.89], [5.224, 2.352, 22.506], [1.583, -0.271, 20.232], [5.227, 4.881, 22.314], [2.208, 1.46, 19.587], [7.354, 3.649, 16.333], [0.478, 2.352, 18.862], [5.214, 1.804, 18.375], [3.477, -0.421, 24.261], [1.727, 2.35, 22.501], [-0.024, 2.022, 24.313], [8.667, -0.412, 20.207], [5.223, -0.37, 22.302], [3.476, 7.274, 24.318], [6.974, 3.586, 20.695], [1.726, 7.599, 22.504], [7.139, 6.205, 20.366], [5.227, 6.128, 23.9], [1.596, 9.266, 18.332], [5.184, 0.706, 16.55], [5.223, 0.875, 23.891], [-0.006, 8.863, 20.636], [3.533, 4.185, 20.53], [-0.033, -0.418, 24.261], [7.122, 2.464, 18.183], [1.998, 6.847, 19.511], [1.673, 5.011, 20.188], [6.645, 6.942, 17.16], [4.827, 6.732, 19.442], [7.424, 0.971, 19.611], [6.972, 4.832, 24.278], [8.724, 6.13, 23.9], [3.472, 2.022, 24.32], [3.476, 3.466, 22.795], [1.722, -0.373, 22.308], [-0.229, 6.021, 20.363], [3.475, 4.832, 24.27], [3.371, 6.843, 16.898], [6.503, 4.519, 18.389], [3.35, 3.165, 14.694], [2.807, 3.628, 12.889], [3.235, -0.028, 16.755], [2.86, 1.499, 14.255], [9.286, 0.367, 15.613], [9.458, 5.176, 15.846], [5.181, 0.256, 20.053], [8.405, 1.442, 12.227], [3.177, 9.708, 14.151], [1.209, 4.256, 18.296], [10.357, 7.973, 13.876], [5.239, 9.131, 18.378], [1.739, 6.322, 14.919], [6.605, 8.173, 14.373], [8.052, 3.827, 13.918], [7.649, 5.412, 16.708], [7.316, 9.506, 12.714], [0.539, 6.975, 17.231], [0.696, 2.086, 12.422], [7.206, 0.992, 16.786], [0.624, 0.978, 17.242], [8.675, 8.599, 15.153]]}, "notes_on_the_results": {"known_limit": "Where our DFT code holds a lanthanide's 4f shell in the core, it uses pslibrary's PAW files with an added f projector. That projector was set by agreement with VASP, so a repeat in VASP isn't wholly independent. "}, "run_times": ["melt and quench of 2 cells with the learned potential PET-MAD, 64 runs (167 atoms): 3,159 to 6,174 s each on 4 vCPUs (AMD EPYC).", "r²SCAN relaxation in our DFT code, 128 runs (167 atoms): 173 to 892 s each on 16 vCPUs (AMD EPYC, Intel Xeon).", "HSE06 single point in our DFT code, 4 runs (167 atoms): 528 to 905 s each on 16 vCPUs (AMD EPYC)."]}